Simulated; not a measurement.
{"formula": "SrMg4Cu2", "space_group": "P4_2/mnm", "property": "electric field gradients and quadrupole couplings", "method": {"name": "r²SCAN", "program": "dft", "known_error": "In our tests on 74 crystals, 83 quadrupole couplings of various elements lay typically 10% from the measured ones, and within 25% four times in five, though small ones can be far off."}, "notes": ["The gradients are for atoms at rest. Vzz is the tensor's principal value of largest size. A coupling is the size of eQVzz/h, for the isotope's tabulated quadrupole moment Q (Stone, IAEA, INDC(NDS)-0833, 2021)."], "caution": "Some of these results are doubtful; see the notes after them.", "values": {"sites": {"Sr": {"Vzz_1e21_V_per_m2": -0.97, "asymmetry": 0.41, "isotope": "87Sr", "quadrupole_coupling_size_MHz": 7.16, "highest_NQR_line_MHz": 1.18}, "Mg": {"Vzz_1e21_V_per_m2": 0.79, "asymmetry": 0.84, "isotope": "25Mg", "quadrupole_coupling_size_MHz": 3.78, "highest_NQR_line_MHz": 1.03}, "Cu": {"Vzz_1e21_V_per_m2": 2.03, "asymmetry": 0.24, "Vzz_axis": "at right angles to c", "isotope": "63Cu", "quadrupole_coupling_size_MHz": 10.8, "highest_NQR_line_MHz": 5.46}}}, "structure": {"cell": {"a": 8.415, "c": 4.343}, "sites": [["Sr", "2a", 0, 0, 0], ["Mg", "8i", 0.163, 0.5873, 0], ["Cu", "4f", 0.2782, 0.2782, 0]], "relaxed_in": "r²SCAN", "starting_structure": "a calculated one from the Alexandria database"}, "ground_state": {"method": "r²SCAN", "program": "dft", "energy_above_hull_meV_per_atom": 45, "magnetic_order": "none"}, "notes_on_the_results": {"notes": ["At Cu, a coarser mesh of k-points changes the gradient by 14%.", "By Löwdin's projections, Cu's d orbitals hold 9.85 electrons, and dxy + dx²−y² − (dxz + dyz)/2 − dz² is 0.00, with z along the axis of Vzz. These counts move charge from anions to cations, so they compare only between sites with like neighbours, and to about 0.03 electron. A positive imbalance makes Vzz more positive, but uneven p orbitals, which aren't counted, often outweigh it.", "At Sr and Mg, a coarser mesh of k-points may change the gradient by up to a quarter, or by 0.04 × 10²¹ V/m² where it is small.", "Where the asymmetry is near 1, Vzz's sign and axis say little."]}, "run_times": {"this_property": ["r²SCAN single point with electric field gradients (14 atoms, 648 k-points): 14 s on 16 vCPUs (AMD EPYC).", "r²SCAN single point with electric field gradients (14 atoms, 300 k-points): 24 s on 4 vCPUs (AMD EPYC).", "r²SCAN single point (14 atoms, 300 k-points): 32 s on 4 vCPUs (AMD EPYC).", "Together these used 7.5 vCPU-minutes."]}}